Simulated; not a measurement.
{"formula": "Co2Pd", "space_group": "Fd-3m", "property": "plasma frequency and Fermi velocity", "method": {"name": "r²SCAN", "program": "The DFT code and BoltzTraP2 26.3.1", "known_error": "In our tests on 28 metals, its plasma frequencies missed the measured ones by 13% in the median and were mostly too high, most of all in the magnets Fe and FeSn, at 1.7 and 2.6 times the measured."}, "notes": ["BoltzTraP2 interpolated the bands from 256 irreducible k-points. The sums over the Fermi surface are at 300 K, without spin–orbit coupling. The plasma frequency is Drude's, unscreened. All electrons are taken to have one mean free path λ, which isn't calculated. Correlations that make electrons heavier are left out.", "These are the figures of the magnetic order that is given, and can change much with that order.", "The remaining notes are on the crystal's structure and ground state.", "r²SCAN puts the magnetic metals Cr, Fe and Co too low in energy beside many of their compounds, so one that has been made can seem unstable, most of all where that element is among its competing phases.", "r²SCAN can give a metal moments that are too large, or that the real one lacks, and can choose the wrong order."], "values": {"plasma_frequency_eV": 6.41, "rms_fermi_velocity_1e5_m_per_s": 5.47, "resistivity_times_mean_free_path_1e-16_ohm_m2": 7.91, "spin_polarisation_of_current_percent": 42}, "structure": {"origin_choice": 2, "cell": {"a": 6.68}, "sites": [["Co", "16c", 0, 0, 0], ["Pd", "8b", 0.375, 0.375, 0.375]], "relaxed_in": "r²SCAN", "starting_structure": "a calculated one from the Open Quantum Materials Database"}, "ground_state": {"method": "r²SCAN", "program": "dft", "energy_above_hull_meV_per_atom": 32, "magnetic_order": "ferromagnetic"}, "notes_on_the_results": {"notes": ["The mean plasma frequency is 5.41 eV for the majority spin and 3.44 eV for the minority spin, which add in squares. In these sums the two spins have 0.13 and 0.53 states per eV and atom, with root-mean-square velocities of 10.5 and 3.27 × 10⁵ m/s. With one relaxation time, the current's spin polarisation is 42%, in favour of the majority spin."]}, "run_times": {"this_property": ["r²SCAN single point with band energies, 2 runs (6 atoms, 11×11×11 k-mesh, spin-polarised): 14 s (bands at 45 k-points) and 19 s (bands at 104 k-points) on 4 vCPUs (AMD EPYC).", "r²SCAN single point with band energies, 3 runs (6 atoms, 11×11×11 k-mesh, spin-polarised): from 10 s (bands at 256 k-points) to 17 s (bands at 320 k-points) on 16 vCPUs (AMD EPYC), summing to 40 s.", "BoltzTraP2, band interpolation and Boltzmann transport, 3 runs (6 atoms, 13 bands): from 21 s (104 irreducible k-points) to 27 s (256 irreducible k-points) on 4 vCPUs (AMD EPYC), summing to 73 s.", "Together these used 18 vCPU-minutes."]}}